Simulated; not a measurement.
{"formula": "Mg3Zn2Ga3", "space_group": "Cmcm", "property": "relaxed structure and formation energy", "method": {"name": "r²SCAN", "program": "dft", "known_error": "On alloys and other crystals with few anions or none in our tests, it missed measured formation enthalpies by 0.05 eV per atom and volumes by 1.5% on average. Its competing phases and elements may have used any of our builds. Put on one zero, their energies agreed within 0.13 meV per atom in nine of ten, but about one magnetic run in fifty ended in another state."}, "notes": ["The hull is built from a list of measured and predicted phases of these elements, in the same method. Most of those were relaxed by a learned potential and then loosely by DFT, which in a few left the potential's cell as it was.", "The states at the Fermi level are averaged over about 0.1 eV.", "A label such as Mg1 counts that element's sites, in the structure's order.", "The formation energy is relative to hcp Mg, hcp Zn and α-Ga."], "values": {"formation_energy_eV_per_atom": -0.123, "energy_above_hull_meV_per_atom": 38, "cohesive_energy_eV_per_atom": 2.2, "band_gap_eV": 0.0, "states_at_fermi_level_per_eV_per_atom": 0.29, "unenhanced_sommerfeld_coefficient_mJ_per_K2_per_mol_of_atoms": 0.68, "density_g_per_cm3": 4.73, "volume_Å3_per_atom": 18.12, "magnetic_order": "none", "dimensions_of_bonding": 3, "is_polar": false, "nearest_neighbours_Å": {"Zn–Ga": 2.49, "Mg–Ga": 2.81}, "neighbours": {"Mg1": "5 Ga (1 at 2.81, 2 at 2.93 and 2 at 3.02 Å), 4 Zn at 2.96 Å and 2 Mg at 3.32 Å", "Mg2": "7 Ga at 2.86 to 3.26 Å, 4 Zn (1 at 2.89, 2 at 2.97 and 1 at 3.37 Å) and 1 Mg at 3.32 Å", "Zn": "4 Ga (2 at 2.49, 1 at 2.51 and 1 at 2.66 Å) and 6 Mg (5 at 2.89 to 2.97 and 1 at 3.37 Å)", "Ga1": "2 Zn at 2.51 Å (105° apart) and 7 Mg (1 at 2.81, 4 at 2.86 and 2 at 3.02 Å)", "Ga2": "3 Zn (2 at 2.49 and 1 at 2.66 Å), 1 Ga at 2.55 Å and 6 Mg at 2.93 to 3.26 Å"}, "shortest_distances_of_other_pairs_Å": {"Zn–Zn": 3.69}, "lowest_mixture_of_other_formulas": [{"formula": "MgGa2", "space_group": "P6_3/mmc", "share_of_atoms": 0.375, "formation_energy_eV_per_atom": -0.149, "structure_is_from": "the Materials Project"}, {"formula": "MgZn2", "space_group": "P6_3/mmc", "share_of_atoms": 0.375, "formation_energy_eV_per_atom": -0.165, "structure_is_from": "the Materials Project"}, {"formula": "MgGa", "space_group": "Cmcm", "share_of_atoms": 0.25, "formation_energy_eV_per_atom": -0.173, "structure_is_by_analogy": true}], "energy_above_that_mixture_meV_per_atom": 38}, "structure": {"cell": {"a": 4.194, "b": 9.978, "c": 13.857}, "sites": [["Mg", "4c", 0, 0.1485, 0.25], ["Mg", "8f", 0, 0.4246, 0.1158], ["Zn", "8f", 0, 0.2863, 0.6064], ["Ga", "4c", 0, 0.8666, 0.25], ["Ga", "8f", 0, 0.1148, 0.0402]], "relaxed_in": "r²SCAN", "before_relaxation": {"source": "a calculated one from the Alexandria database", "space_group": "Cmcm", "cell": {"a": 4.02, "b": 9.775, "c": 15.385}, "sites": [["Mg", "4c", 0, 0.1507, 0.25], ["Mg", "8f", 0, 0.434, 0.1181], ["Zn", "8f", 0, 0.2796, 0.6159], ["Ga", "4c", 0, 0.8697, 0.25], ["Ga", "8f", 0, 0.1296, 0.0296]]}}, "notes_on_the_results": {"notes": ["DFT reaches this structure both by itself and after a learned potential has taken the relaxation's first steps. No distortion of lower symmetry was looked for, except any that an order of spins or orbitals brings, so the crystal may be unstable against one.", "Another structure of this formula, one from Alexandria in space group Cmcm too, with much the same sites, lies 8 meV per atom above the crystal.", "No moments survive from a start with parallel spins."]}, "run_times": {"relaxation_and_ground_state": ["The learned potential PET-MAD, first guess at the structure, which DFT may not use (16 atoms): 18 s on 4 vCPUs (AMD EPYC).", "r²SCAN single point, 5 runs (16 atoms): from 8 s (120 k-points, light settings) to 51 s (120 k-points, spin-polarised, light settings) on 4 vCPUs, summing to 2.4 min.", "r²SCAN relaxation, 5 runs (16 atoms): from 48 s (180 k-points, 9 steps) to 2.4 min (324 k-points, 6 steps) on 4 vCPUs, summing to 7.8 min.", "r²SCAN single point with band energies (16 atoms, 160 k-points, bands at 147 k-points): 37 s on 4 vCPUs (AMD EPYC 9R45).", "Together these used 44 vCPU-minutes."]}}